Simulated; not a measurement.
{"formula": "TaNbO5", "space_group": "Cc", "property": "surface energy and band edges", "of": {"face": "(2 0 -1)", "terminations": ["O, with Nb at 0.33 Å beneath it as cut", "O, with O at 0.14 Å and Ta at 0.33 Å beneath it as cut"]}, "method": {"name": "r²SCAN on a slab", "program": "dft"}, "notes": ["The cut breaks 6.8 Ta–O (1.89 to 2.00 Å) and 2.3 Nb–O (1.90 Å) bonds per nm², for the two new faces together.", "The slab's two sides differ, so its energy and stress are their means, and any pair of numbers is in the order of the terminations.", "The slab is bare and stoichiometric. A learned potential (PET-OMat) chose its cut and starting positions, from which r²SCAN relaxed it, with its middle held.", "The values leave out spin–orbit coupling.", "The remaining notes are on the crystal's structure and ground state.", "Another structure of this formula, one from our own calculations in space group P-1, lies 47 meV per atom below the crystal.", "In a wide-gap oxide of Ti, V, Nb, Ta, Mo or W, the gap in r²SCAN is typically 0 to 15% below the measured edge of absorption, by our tests."], "caution": "Some of these results are doubtful; see the notes after them.", "values": {"mean_surface_energy_J_per_m2": null, "ionisation_energy_eV": null, "electron_affinity_eV": null}, "structure": {"cell": {"a": 8.301, "b": 6.425, "c": 7.726, "beta": 117.77}, "sites": [["Ta", "4a", 0, 0.0145, 0], ["Nb", "4a", 0.0032, 0.4426, 0.3179], ["O", "4a", 0.0026, 0.0965, 0.2367], ["O", "4a", 0.0305, 0.2961, 0.9322], ["O", "4a", 0.2405, 0.4505, 0.3386], ["O", "4a", 0.2679, 0.0347, 0.6163], ["O", "4a", 0.4852, 0.2049, 0.0181]], "relaxed_in": "r²SCAN", "starting_structure": "a calculated one from the Alexandria database", "slab": {"atoms": 70, "thickness_A": 20.7, "surface_cell": {"a": 6.42, "b": 7.57, "gamma": 115.1}}}, "ground_state": {"method": "r²SCAN", "program": "dft", "energy_above_hull_meV_per_atom": 50, "magnetic_order": "none"}, "notes_on_the_results": {"notes": ["More than 3.5 Å below the face, neighbouring atoms move 0.5 Å against each other as the slab relaxes, so it may no longer be a piece of this crystal. So its figures are unreliable, and none is given as a value."], "on_the_method": {"known_error": "None applies, since it gives no value."}}, "run_times": {"this_property": ["The learned potential PET-OMat, first guess at the structure, which DFT may not use (14 atoms): 8 s on 4 vCPUs (AMD EPYC).", "The learned potential PET-OMat, screening and relaxations of candidate slabs, 5 runs (at most 128 atoms): from 2.7 min (1 face) to 11 min (14 faces) on 16 vCPUs (AMD EPYC), summing to 24 min.", "r²SCAN relaxation in a fixed cell, 6 runs (cell with vacuum): from 44 s (42 atoms, 9 k-points, 10 steps) to 1.7 min (42 atoms, 9 k-points, 8 steps) on 16 vCPUs (Intel Xeon), summing to 7.5 min.", "r²SCAN single point, 18 runs: from 10 s (28 atoms, 32 k-points) to 9.8 min (168 atoms, 36 k-points, cell with vacuum) on 16 vCPUs, summing to 36 min.", "r²SCAN single point, 6 runs: from 20 s (14 atoms, 4×4×4 k-mesh) to 58 s (56 atoms, 4 k-points, cell with vacuum) on 4 vCPUs (Intel Xeon), summing to 3.5 min.", "r²SCAN single point with band energies, 3 runs (bands at 20 k-points, cell with vacuum): from 80 s (70 atoms, 12 k-points) to 2.3 min (84 atoms, 9 k-points) on 16 vCPUs (Intel Xeon), summing to 5.3 min.", "r²SCAN single point with band energies, 2 runs (14 atoms, bands at 1 k-point): 20 s (32 k-points) and 22 s (45 k-points) on 4 vCPUs (Intel Xeon).", "HSE06 single point with band energies (14 atoms, 32 k-points, bands at 2 k-points): 21 s on 16 vCPUs (Intel Xeon).", "HSE06 single point, 2 runs (4 k-points, cell with vacuum): 64 s (42 atoms) and 87 s (56 atoms) on 16 vCPUs (Intel Xeon).", "Together these used 21 vCPU-hours.", "These runs were for 6 cuts of its faces together."]}}